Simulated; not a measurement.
{"formula": "BaPd5Ag7", "space_group": "Imm2", "property": "plasma frequency and Fermi velocity", "method": {"name": "r²SCAN", "program": "The DFT code and BoltzTraP2 26.3.1", "known_error": "In our tests on 28 metals, its plasma frequencies missed the measured ones by 13% in the median and were mostly too high, most of all in the magnets Fe and FeSn, at 1.7 and 2.6 times the measured."}, "notes": ["BoltzTraP2 interpolated the bands from 2702 irreducible k-points. The sums over the Fermi surface are at 300 K, without spin–orbit coupling. The plasma frequency is Drude's, unscreened. All electrons are taken to have one mean free path λ, which isn't calculated. Correlations that make electrons heavier are left out."], "structure": {"cell": {"a": 5.433, "b": 9.408, "c": 9.387}, "sites": [["Ba", "2a", 0, 0, 0], ["Pd", "2b", 0, 0.5, 0.2783], ["Pd", "8e", 0.2498, 0.2492, 0.757], ["Ag", "2a", 0, 0, 0.3558], ["Ag", "2a", 0, 0, 0.6539], ["Ag", "2b", 0, 0.5, 0.7354], ["Ag", "4d", 0, 0.2748, 0.5063], ["Ag", "4d", 0, 0.3534, 0.0094]], "relaxed_in": "r²SCAN", "starting_structure": "a calculated one from the Alexandria database"}, "values": {"plasma_frequency_eV": 3.77, "rms_fermi_velocity_1e5_m_per_s": 5.6, "resistivity_times_mean_free_path_1e-16_ohm_m2": 21.1, "lowest_plasma_frequency_eV": 3.46, "highest_plasma_frequency_eV": 4.1, "resistivity_times_mean_free_path_along_best_axis_1e-16_ohm_m2": 17.3, "resistivity_times_mean_free_path_along_worst_axis_1e-16_ohm_m2": 27.3}, "ground_state": {"method": "r²SCAN", "program": "dft", "energy_above_hull_meV_per_atom": 25, "magnetic_order": "none"}, "notes_on_the_results": {"notes": ["The plasma frequency is 4.10 eV along a, 3.73 along b and 3.46 along c, with a root mean square of 3.77. On their own k-mesh, these sums have 0.32 states per eV and atom at the Fermi level.", "The resistivity times λ is 17.3 × 10⁻¹⁶ Ω m² along a, 20.9 along b and 27.3 along c, with a harmonic mean of 21.1."]}, "run_times": {"this_property": ["r²SCAN single point with band energies, 13 runs (13 atoms, 180 k-points): from 18 s (bands at 59 k-points) to 83 s (bands at 675 k-points) on 16 vCPUs (AMD EPYC), summing to 11 min.", "BoltzTraP2, band interpolation and Boltzmann transport, 5 runs (13 atoms, 6 bands): from 5 s (59 irreducible k-points) to 41 s (2,702 irreducible k-points) on 4 vCPUs (Intel Xeon), summing to 68 s.", "Together these used 3.1 vCPU-hours."]}}